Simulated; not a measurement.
{"formula": "C28H28Br2N4O10Zn", "space_group": "P-1", "property": "relaxed structure and formation energy", "method": {"name": "r²SCAN+rVV10", "program": "dft", "known_error": "On molecular and organic crystals with hydrogen in our tests, none with a Hubbard U, it put 14 formation energies 0.1 eV per atom below their measured enthalpies, and made volumes 5% too small, on average. Its competing phases and elements may have used any of our builds. Put on one zero, their energies agreed within 0.13 meV per atom in nine of ten, but about one magnetic run in fifty ended in another state."}, "notes": ["The hull is built from a list of measured and predicted phases of these elements, in the same method. Most of those were relaxed by a learned potential and then loosely by DFT, which in a few left the potential's cell as it was.", "The formation energy leaves out zero-point energy, which matters with so much hydrogen, and in our tests those of compounds rich in N–H bonds lay 0.06 to 0.19 eV per atom below their measured enthalpies.", "The cohesive energy is relative to free atoms, and not to free molecules.", "An organic compound can lie far above the hull and still keep, since its bonds change only over high barriers.", "The groups are judged by their atoms' distances, and leave out bonds to metals.", "A label such as N1 counts that element's sites, in the structure's order.", "The formation energy is relative to N₂ molecules, H₂ molecules, hcp Zn, graphite, O₂ molecules and solid Br₂.", "Our list of phases has no other structure of this formula, so none was compared.", "In a crystal of molecules, the gap in r²SCAN+rVV10 was typically 35 to 45% narrower than by G₀W₀ in our tests."], "values": {"formation_energy_eV_per_atom": -0.355, "energy_above_hull_meV_per_atom": 207, "cohesive_energy_eV_per_atom": 4.92, "band_gap_eV": 2.67, "gap_is_direct": false, "least_direct_gap_eV": 2.72, "density_g_per_cm3": 1.88, "volume_Å3_per_atom": 9.77, "magnetic_order": "none", "covalent_groups_of_non_metals_per_formula_unit": {"C7H8N2O": 2, "H2O": 2, "C7H4BrO3": 2}, "dimensions_of_bonding": 0, "is_polar": false, "nearest_neighbours_Å": {"H–O": 0.98, "N–H": 1.01, "H–C": 1.08, "C–O": 1.24, "N–C": 1.33, "C–C": 1.38, "C–Br": 1.9, "Zn–O": 2.1}, "neighbours": {"N1": "1 H at 1.01 Å and 2 C at 1.34 and 1.45 Å (C–N–C 122°)", "N2": "2 C at 1.33 and 1.34 Å (119° apart) and 1 Zn at 2.11 Å", "H1, H2, H6, H8, H9, H10, H11, H12, H13 and H14": "1 C at 1.08 to 1.09 Å", "H3": "1 N at 1.01 Å, facing 1 O at 2.53 Å (N–H···O 115°)", "H4, H5 and H7": "1 O at 0.98 to 1.01 Å, facing 1 O at 1.55 to 1.75 Å (O–H···O 154 to 167°)", "Zn": "4 O (2 at 2.10 and 2 at 2.14 Å) and 2 N at 2.11 Å [ZnO₄N₂ octahedron]", "C1 and C8": "1 H at 1.08 Å, 1 N at 1.33 to 1.34 Å and 1 C at 1.38 to 1.39 Å (N–C–C 122°)", "C2": "3 H at 1.09 Å and 1 N at 1.45 Å", "C3": "1 O at 1.24 Å, 1 N at 1.34 Å and 1 C at 1.49 Å", "C4": "2 O at 1.26 and 1.27 Å (124° apart) and 1 C at 1.49 Å", "C5 and C7": "3 C at 1.39 to 1.49 Å", "C6": "1 O at 1.34 Å and 2 C at 1.40 and 1.41 Å", "C9, C10, C11, C12 and C13": "1 H at 1.08 Å and 2 C at 1.38 to 1.40 Å (C–C–C 119 to 120°)", "C14": "2 C at 1.38 and 1.39 Å (121° apart) and 1 Br at 1.90 Å", "O1 and O5": "1 C at 1.24 to 1.27 Å", "O2": "2 H at 0.98 and 0.99 Å (109° apart) and 1 Zn at 2.14 Å", "O3": "1 H at 1.01 Å and 1 C at 1.34 Å", "O4": "1 C at 1.26 Å and 1 Zn at 2.10 Å (C–O–Zn 127°)", "Br": "1 C at 1.90 Å"}, "lowest_mixture_of_other_formulas": [{"formula": "C", "share_of_atoms": 0.37}, {"formula": "(NH4)2CO3·H2O", "space_group": "Pnma", "share_of_atoms": 0.233, "formation_energy_eV_per_atom": -0.855, "structure_is_from": "OQMD"}, {"formula": "H2O", "space_group": "R-3", "share_of_atoms": 0.205, "formation_energy_eV_per_atom": -1.067, "structure_is_from": "the Materials Project"}, {"formula": "NH4Br", "space_group": "P-43m", "share_of_atoms": 0.164, "formation_energy_eV_per_atom": -0.6, "structure_is_from": "the Materials Project"}, {"formula": "ZnO", "space_group": "P6_3mc", "share_of_atoms": 0.027, "formation_energy_eV_per_atom": -1.665, "structure_is_from": "the Materials Project"}], "energy_above_that_mixture_meV_per_atom": 207}, "structure": {"cell": {"a": 7.928, "b": 10.024, "c": 10.257, "alpha": 65.56, "beta": 74.07, "gamma": 81.4}, "sites": [["N", "2i", 0.0272, 0.5849, 0.7529], ["N", "2i", 0.1592, 0.1423, 0.0136], ["H", "2i", 0.0494, 0.7548, 0.8907], ["H", "2i", 0.0182, 0.4647, 0.6287], ["H", "2i", 0.0685, 0.6882, 0.7104], ["H", "2i", 0.0526, 0.8108, 0.2393], ["H", "2i", 0.1093, 0.1512, 0.4723], ["H", "2i", 0.1564, 0.3854, 0.7536], ["H", "2i", 0.1351, 0.7253, 0.1329], ["H", "2i", 0.2214, 0.5432, 0.591], ["H", "2i", 0.3099, 0.9425, 0.2581], ["H", "2i", 0.3793, 0.0516, 0.9149], ["H", "2i", 0.3906, 0.7894, 0.7636], ["H", "2i", 0.461, 0.4032, 0.0239], ["H", "2i", 0.4138, 0.7854, 0.0802], ["H", "2i", 0.4987, 0.7219, 0.3604], ["Zn", "1a", 0, 0, 0], ["C", "2i", 0.0921, 0.2421, 0.0705], ["C", "2i", 0.1101, 0.4889, 0.6777], ["C", "2i", 0.1189, 0.4506, 0.1387], ["C", "2i", 0.1784, 0.0295, 0.6884], ["C", "2i", 0.1958, 0.3392, 0.0759], ["C", "2i", 0.2493, 0.9919, 0.4508], ["C", "2i", 0.2705, 0.9471, 0.5955], ["C", "2i", 0.3332, 0.134, 0.9608], ["C", "2i", 0.3311, 0.9092, 0.3675], ["C", "2i", 0.3753, 0.8222, 0.6526], ["C", "2i", 0.3761, 0.3305, 0.0203], ["C", "2i", 0.4353, 0.7859, 0.425], ["C", "2i", 0.4462, 0.2256, 0.9627], ["C", "2i", 0.4568, 0.7437, 0.5673], ["O", "2i", 0.0911, 0.1464, 0.6289], ["O", "2i", 0.1307, 0.8194, 0.1426], ["O", "2i", 0.1514, 0.1116, 0.3922], ["O", "2i", 0.1889, 0.978, 0.8209], ["O", "2i", 0.1886, 0.57, 0.091], ["Br", "2i", 0.4023, 0.4266, 0.3515]], "relaxed_in": "r²SCAN+rVV10", "before_relaxation": {"source": "a measured one from the Crystallography Open Database", "space_group": "P-1", "cell": {"a": 8.16, "b": 10.112, "c": 10.429, "alpha": 66.8, "beta": 74.33, "gamma": 80.74}, "sites": [["N", "2i", 0.016, 0.5886, 0.752], ["N", "2i", 0.1605, 0.1438, 0.0104], ["H", "2i", 0.0201, 0.7521, 0.8928], ["H", "2i", 0.034, 0.4926, 0.6136], ["H", "2i", 0.044, 0.6763, 0.7124], ["H", "2i", 0.076, 0.8166, 0.2138], ["H", "2i", 0.1075, 0.1466, 0.4591], ["H", "2i", 0.1191, 0.3989, 0.7417], ["H", "2i", 0.1509, 0.7469, 0.1229], ["H", "2i", 0.211, 0.5308, 0.6172], ["H", "2i", 0.3233, 0.9426, 0.2796], ["H", "2i", 0.3741, 0.0682, 0.9157], ["H", "2i", 0.3777, 0.7915, 0.7478], ["H", "2i", 0.4399, 0.3919, 0.0205], ["H", "2i", 0.4467, 0.7822, 0.0794], ["H", "2i", 0.4899, 0.7371, 0.3724], ["Zn", "1a", 0, 0, 0], ["C", "2i", 0.0966, 0.2426, 0.069], ["C", "2i", 0.1025, 0.4947, 0.6745], ["C", "2i", 0.1211, 0.4477, 0.1412], ["C", "2i", 0.1699, 0.027, 0.6946], ["C", "2i", 0.196, 0.3375, 0.0755], ["C", "2i", 0.2497, 0.9924, 0.4577], ["C", "2i", 0.2659, 0.9464, 0.5995], ["C", "2i", 0.3285, 0.1368, 0.9565], ["C", "2i", 0.3343, 0.9127, 0.3735], ["C", "2i", 0.3667, 0.8228, 0.6537], ["C", "2i", 0.3694, 0.3293, 0.0186], ["C", "2i", 0.434, 0.7901, 0.4287], ["C", "2i", 0.4368, 0.2262, 0.9586], ["C", "2i", 0.4505, 0.7462, 0.5689], ["O", "2i", 0.0864, 0.1425, 0.6382], ["O", "2i", 0.1349, 0.8241, 0.1343], ["O", "2i", 0.1562, 0.1122, 0.3984], ["O", "2i", 0.1768, 0.9729, 0.8241], ["O", "2i", 0.185, 0.5649, 0.0955], ["Br", "2i", 0.4114, 0.422, 0.3549]]}}, "measured": ["Measured at 290 K: a = 8.160 Å, b = 10.112 Å, c = 10.429 Å, α = 66.80°, β = 74.33° and γ = 80.74° (Acta Crystallographica E, 2010; COD 2225684). The relaxed volume is 6.2% smaller. In the measured cell, the relaxed fractional coordinates put every atom but H within 0.11 Å of its measured place, and every H within 0.35 Å. A measured place of H is often rough, above all where it was found with X-rays, which hardly see H and put it too near the atom that it is bonded to."], "notes_on_the_results": {"notes": ["DFT reaches this structure both by itself and after a learned potential has taken the relaxation's first steps. No distortion of lower symmetry was looked for, except any that an order of spins or orbitals brings, so the crystal may be unstable against one.", "Its volume ends 6% smaller than in the measured structure from which it began. The calculation leaves out thermal and zero-point expansion.", "The strongest bonds, judged by their lengths, form separate ZnC₂₈O₁₀N₄H₂₈Br₂ groups, and the shortest contact between those is H–O at 1.75 Å. Between atoms other than H it is O–O at 2.71 Å.", "No moments survive from a start with parallel spins.", "The band gap is indirect, from Γ to the zone-boundary point k = (0.5, 0.5, 0). The least direct gap lies at Γ. Here k is in the reciprocal axes of the conventional cell."]}, "run_times": {"relaxation_and_ground_state": ["The learned potential PET-MAD, first guess at the structure, which DFT may not use (73 atoms): 53 s on 4 vCPUs (AMD EPYC).", "r²SCAN+rVV10 single point, 2 runs (73 atoms, 12 k-points, spin-polarised): 14 s each on 16 vCPUs (AMD EPYC).", "r²SCAN+rVV10 relaxation, 3 runs (73 atoms): from 29 s (12 k-points, 11 steps) to 42 s (12 k-points, 14 steps) on 16 vCPUs (AMD EPYC), summing to 1.7 min.", "r²SCAN+rVV10 single point with band energies, 3 runs (73 atoms, 18 k-points): from 17 s (bands at 15 k-points) to 28 s (bands at 65 k-points) on 16 vCPUs, summing to 67 s.", "Together these used 56 vCPU-minutes."]}}